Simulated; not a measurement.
{"formula": "TiPdZn", "space_group": "I4mm", "property": "plasma frequency and Fermi velocity", "method": {"name": "r²SCAN", "program": "The DFT code and BoltzTraP2 26.3.1", "known_error": "In our tests on 28 metals, its plasma frequencies missed the measured ones by 13% in the median and were mostly too high, most of all in the magnets Fe and FeSn, at 1.7 and 2.6 times the measured."}, "notes": ["BoltzTraP2 interpolated the bands from 216 irreducible k-points. The sums over the Fermi surface are at 300 K, without spin–orbit coupling. The plasma frequency is Drude's, unscreened. All electrons are taken to have one mean free path λ, which isn't calculated. Correlations that make electrons heavier are left out.", "These are the figures of the magnetic order that is given, and can change much with that order.", "The remaining notes are on the crystal's structure and ground state.", "r²SCAN can give a metal moments that are too large, or that the real one lacks, and can choose the wrong order."], "caution": "The crystal's structure or ground state is in some doubt; see the notes after the results.", "structure": {"cell": {"a": 3.254, "c": 8.454}, "sites": [["Ti", "2a", 0, 0, 0], ["Pd", "2a", 0, 0, 0.3283], ["Zn", "2a", 0, 0, 0.6689]], "relaxed_in": "r²SCAN", "starting_structure": "a calculated one from the Open Quantum Materials Database"}, "values": {"plasma_frequency_eV": 2.67, "rms_fermi_velocity_1e5_m_per_s": 2.94, "resistivity_times_mean_free_path_1e-16_ohm_m2": 21.1, "lowest_plasma_frequency_eV": 1.92, "highest_plasma_frequency_eV": 2.98, "resistivity_times_mean_free_path_along_best_axis_1e-16_ohm_m2": 17.2, "resistivity_times_mean_free_path_along_worst_axis_1e-16_ohm_m2": 38.1}, "ground_state": {"method": "r²SCAN", "program": "dft", "energy_above_hull_meV_per_atom": 28, "magnetic_order": "antiferromagnetic"}, "notes_on_the_results": {"notes": ["The plasma frequency is 2.98 eV in the ab plane and 1.92 along c, with a root mean square of 2.67. On their own k-mesh, these sums have 0.47 states per eV and atom at the Fermi level.", "The resistivity times λ is 17.2 × 10⁻¹⁶ Ω m² in the ab plane and 38.1 along c, with a harmonic mean of 21.1.", "The remaining notes are on the crystal's structure and ground state.", "The crystal lies 28 meV per atom above another structure of this formula, one built by analogy with a form of TiPtAl, in space group P6_3/mmc."]}, "run_times": {"this_property": ["r²SCAN single point with band energies, 3 runs (6 atoms, 2,400 k-points, spin-polarised): from 15 s (bands at 216 k-points) to 38 s (bands at 320 k-points) on 16 vCPUs (Intel Xeon), summing to 86 s.", "BoltzTraP2, band interpolation and Boltzmann transport, 2 runs (6 atoms): 4 s (8 bands, 92 irreducible k-points) and 5 s (10 bands, 216 irreducible k-points) on 4 vCPUs (Intel Xeon).", "Together these used 24 vCPU-minutes."]}}